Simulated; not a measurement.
{"formula": "Cr2Ni9Al", "space_group": "P4/mmm", "property": "magnetic ground state among collinear orders", "method": {"name": "r²SCAN", "program": "dft", "known_error": "On metals of V to Ni other than oxides and halides in our tests, it told rightly whether a magnet has a net moment or is an antiferromagnet in 82 of 96, made strong magnets' net moments 14% too large on average, and gave moments to 13 of 22 that have no magnetic order. Its competing phases and elements may have used any of our builds. Put on one zero, their energies agreed within 0.13 meV per atom in nine of ten, but about one magnetic run in fifty ended in another state."}, "notes": ["The moments are spins alone, and a site's is that within a sphere whose radius is about 0.4 of its atom's shortest bond.", "A label such as Ni1 counts that element's sites, in the structure's order.", "The polarisation is averaged over about 0.1 eV.", "Moments that are too large can reverse the polarisation's sign, as they do in iron.", "r²SCAN puts the magnetic metals Cr, Fe and Co too low in energy beside many of their compounds, so one that has been made can seem unstable, most of all where that element is among its competing phases.", "In our tests r²SCAN made most magnetic metals' net moments too large, a few by over half. A weak moment can be several times too large, and even a large one may not be real."], "caution": "Some of these results are doubtful; see the notes after them.", "structure": {"cell": {"a": 3.52, "c": 10.617}, "sites": [["Cr", "2g", 0, 0, 0.3329], ["Ni", "1c", 0.5, 0.5, 0], ["Ni", "2e", 0, 0.5, 0.5], ["Ni", "2h", 0.5, 0.5, 0.332], ["Ni", "4i", 0, 0.5, 0.1665], ["Al", "1a", 0, 0, 0]], "relaxed_in": "r²SCAN", "starting_structure": "a calculated one from the Alexandria database"}, "values": {"magnetic_order": "ferrimagnetic", "kind_of_order_is_decided_in_this_method": true, "net_moment_μB_per_formula_unit": 3.49, "magnetisation_T": 0.31, "site_moments_μB": {"Cr": 2.52, "Ni1": -0.3, "Ni2": -0.24, "Ni3": -0.12, "Ni4": -0.26}, "spin_polarisation_at_fermi_level_percent": 89, "list_of_orders": [{"order": "parallel spins on Cr with Ni1 and Ni4 opposed", "energy_meV_per_magnetic_atom": 0}, {"order": "spins opposed in all of the Cr–Cr pairs at 3.52 Å, all at 3.55 Å and none at 7.07 Å", "energy_meV_per_magnetic_atom": 16.3}, {"order": "spins opposed in none of the Cr–Cr pairs at 3.52 Å, none at 3.55 Å and all at 7.07 Å", "energy_meV_per_magnetic_atom": 20}, {"order": "spins opposed in all of the Cr–Cr pairs at 3.52 Å, all at 3.55 Å and all at 7.07 Å", "energy_meV_per_magnetic_atom": 21}]}, "ground_state": {"method": "r²SCAN", "program": "dft", "energy_above_hull_meV_per_atom": 16}, "notes_on_the_results": {"notes": ["By their coarse meshes of k-points, the list's energies can be several meV off.", "This is the lowest state found from 14 collinear starts. The list's distances and energies, per Cr, are from rougher runs with fewer k-points, on the structure relaxed from parallel spins. With the two compared states relaxed and with the full k-points, the best other state whose large spins aren't parallel lies 15.1 meV per Cr higher. The list leaves out further states, from +57 up."]}}